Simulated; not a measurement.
{"formula": "Ti3Pt2Ga4", "space_group": "C2/m", "property": "Bader charges", "method": {"name": "r²SCAN, with Bader's analysis of the density", "program": "our DFT code", "known_error": "In our tests on over 100 crystals, our DFT code's and VASP's mean charges of an element differed by 0.01 e in the median, and by about 0.3 e at most, in perchlorates, where our DFT code's match a calculation with all the electrons."}, "notes": ["Sites are numbered by element in the order of the structure's list, and are given only where an element's atoms differ by 0.05 e or more.", "A Bader charge is not an oxidation state: in a salt it's usually smaller, and in an alloy it also counts how the atoms share the space.", "Our own script averages the atoms' charges, and gives any maximum of the density on a bond between two like atoms of a non-metal or metalloid to those atoms.", "Electrons between the atoms, as in an electride, count as an atom's unless the density has a maximum there.", "The values leave out spin–orbit coupling.", "The remaining notes are on the crystal's structure and ground state.", "r²SCAN can give a metal moments that are too large, or that the real one lacks, and can choose the wrong order."], "structure": {"cell": {"a": 9.348, "b": 4.315, "c": 8.092, "beta": 120.97}, "sites": [["Ti", "2a", 0, 0, 0], ["Ti", "4i", 0.3374, 0, 0.329], ["Pt", "4i", 0.3896, 0, 0.7259], ["Ga", "4i", 0.0859, 0, 0.4195], ["Ga", "4i", 0.3059, 0, 0.9751]], "relaxed_in": "r²SCAN", "starting_structure": "a calculated one from the Alexandria database"}, "values": {"mean_charges_e": {"Ti": 1.3, "Pt": -1.75, "Ga": -0.1}, "charges_of_unlike_sites_e": {"Ga1": 0.01, "Ga2": -0.21}, "mean_basin_volumes_Å3": {"Ti": 11.0, "Pt": 22.8, "Ga": 15.4}}, "ground_state": {"method": "r²SCAN", "program": "our DFT code", "energy_above_hull_meV_per_atom": 14, "magnetic_order": "ferromagnetic"}, "run_times": {"this_property": ["Our DFT code, r²SCAN single point with Bader charges (9 atoms, 720 k-points, spin-polarised): 62 s on 16 vCPUs (AMD EPYC)."]}}